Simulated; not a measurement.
{"formula": "LaY4Se5", "space_group": "C2/m", "property": "orbital make-up of the electronic states", "method": {"name": "r²SCAN, with Löwdin's projections of the states", "program": "our DFT code", "known_error": "In our tests on 61 crystals, our DFT code and VASP agreed within 0.05 eV on a centre and 1 point on a share nine times in ten, but another choice of orbitals often changes a share by 10 to 60% of itself, and typically moves a centre by 0.1 eV, or by 0.3 for an early metal's d and 0.7 for a metal's p."}, "notes": ["Our DFT code projects the states on free atoms' orbitals, made orthogonal by Löwdin's method, and our own script averages over energy, so counts and shares are approximate.", "A shell's centre is the mean energy of the middle 80% of its filled states, over all its element's atoms, and its marks are the means around their 10% and 90% points. Its count includes its share of the bonds, so a formally empty shell has one too.", "Energies are from the Fermi level, and states are counted down to −12 eV, or −17 for La 5d, Y 4d and Se 4p. A shell may have gaps between its marks, so its centre is a mean and needn't be a level. Weight in a distant band can pull a mark far out, and the centre too.", "Densities of states are of both spins, and are converged to about 5%, except beside narrow peaks and in dips. Those at the Fermi level are averaged over about 0.1 eV, so beside a steep edge they take in its tail.", "The rest of the states lies in shells that aren't named, such as most elements' outer s, or in no orbital, as between the atoms. Most metals' empty p shells aren't projected on, so their neighbours' counts and shares take in part of that weight.", "The d shells of La and Y are wide enough to take in part of the neighbours' states, so their weight in the filled states and at the Fermi level can be too high.", "The f shell of La is empty in the free atom, so its count is mixed in from other states, and its weight in the filled states and at the Fermi level depends much on the projection.", "These states are calculated without spin–orbit coupling, which would split Se 4p."], "structure": {"cell": {"a": 13.708, "b": 4.1, "c": 10.16, "beta": 119.79}, "sites": [["La", "2a", 0, 0, 0], ["Y", "4i", 0.2064, 0, 0.7995], ["Y", "4i", 0.4028, 0, 0.6063], ["Se", "2c", 0, 0, 0.5], ["Se", "4i", 0.2057, 0, 0.3128], ["Se", "4i", 0.3923, 0, 0.1072]], "relaxed_in": "r²SCAN", "starting_structure": "a calculated one from the Alexandria database"}, "values": {"filled_shells": {"La 5d": {"electrons_per_atom": 2.3, "centre_eV": null, "lower_mark_eV": null, "upper_mark_eV": -0.3}, "La 4f": {"electrons_per_atom": 0.2, "centre_eV": -2.16, "lower_mark_eV": -5.3, "upper_mark_eV": -0.1}, "Y 4d": {"electrons_per_atom": 2.1, "centre_eV": null, "lower_mark_eV": null, "upper_mark_eV": -0.3}, "Se 4p": {"electrons_per_atom": 4.6, "centre_eV": -5.11, "lower_mark_eV": -6.3, "upper_mark_eV": -4.2}}, "states_at_the_fermi_level_per_eV_per_atom": 0.49, "mean_states_per_eV_per_atom_in_ranges_from_the_fermi_level": {"−1.5 to 0 eV": 0.3, "−0.3 to 0 eV": 0.48, "0 to 0.3 eV": 0.56, "0 to 1.5 eV": 0.82}, "shares_at_the_fermi_level_percent": {"Y 4d": 63, "La 5d": 17, "Se 4p": 7, "La 4f": 5, "the rest": 8}, "states_at_the_fermi_level_per_eV_per_atom_of_its_element": {"La 5d": 0.84, "La 4f": 0.23, "Y 4d": 0.78, "Se 4p": 0.072}}, "ground_state": {"method": "r²SCAN", "program": "our DFT code", "energy_above_hull_meV_per_atom": 6, "magnetic_order": "none"}, "notes_on_the_results": {"notes": ["Part of La 5d lies far down, among the s bands, which pull its lower mark down to −10.0 eV, and can pull its centre too, which comes out at −3.35 eV, so neither is given as a value.", "Part of Y 4d lies far down, among the s bands, which pull its lower mark down to −10.6 eV, and can pull its centre too, which comes out at −3.73 eV, so neither is given as a value.", "Within 1.5 eV of the Fermi level the density of states, per eV and atom and averaged over about 0.1 eV, is highest (1.80) at the upper end of that range. Within 1.5 eV of the Fermi level it is lowest (0.14) at the lower end of that range."]}, "run_times": {"this_property": ["Our DFT code, r²SCAN single point with density of states (10 atoms, 9×9×9 k-mesh, 17×17×17 k-mesh for the density of states): 2.5 min on 16 vCPUs (AMD EPYC)."]}}